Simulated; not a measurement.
{"formula": "WF5", "space_group": "C2/c", "property": "a calculation that gave no result", "of": {"calculation": "magnetocrystalline anisotropy", "settings": {"functional": "r2SCAN", "self-consistent": false}}, "method": {"name": "magnetocrystalline anisotropy, for the crystal as relaxed in r²SCAN+U+rVV10 (U = 3 eV on W)", "program": "dft"}, "notes": ["The remaining notes are on the crystal's structure and ground state.", "The magnetic orders were compared without spin–orbit coupling, which is strong on W, and can change which is lowest.", "r²SCAN+U+rVV10 can choose the wrong magnetic order, or give one to a crystal that really has none.", "A U can give moments to a compound with one d electron that really has none, as it does the metal SrVO₃, and VO₂, whose ions really pair."], "caution": "The crystal's structure or ground state is in some doubt; see the notes after the results.", "structure": {"cell": {"a": 9.582, "b": 4.77, "c": 7.531, "beta": 113.71}, "sites": [["W", "4a", 0, 0, 0], ["F", "4e", 0, 0.1538, 0.25], ["F", "8f", 0.0956, 0.3183, 0.9558], ["F", "8f", 0.1934, 0.1394, 0.6391]], "relaxed_in": "r²SCAN+U+rVV10 (U = 3 eV on W)", "starting_structure": "a calculated one from the Materials Project"}, "ground_state": {"method": "r²SCAN+U+rVV10", "program": "dft", "energy_above_hull_meV_per_atom": 56, "magnetic_order": "ferromagnetic", "kind_of_order_is_decided_in_this_method": false}, "notes_on_the_results": {"notes": ["The anisotropy is not settled, since second variation couldn't be solved, and self-consistent runs alone aren't made for an order of so low a symmetry. The finest k-mesh has 100 points, with a smearing of 0.05 eV.", "The remaining notes are on the crystal's structure and ground state.", "The crystal's relaxation moved far from the starting structure.", "Another structure of this formula, one built by analogy with a form of MoF₅, in space group C2/m, lies 53 meV per atom below the crystal.", "The magnetic order is undecided, since the lowest states are too close to rank with confidence.", "The gap depends on the order: in r²SCAN+U+rVV10 and on the same k-points, another state, with opposed spins and no net moment, has a gap that is 0.06 eV wider.", "The gap in r²SCAN+U+rVV10 may be too narrow, but a U on Mo or W can also open a gap in a crystal that is really a metal."]}, "run_times": {"this_calculation": ["r²SCAN single point with force-theorem magnetic anisotropy, stopped by an error (12 atoms, 60 k-points, spin-polarised): 19 s on 16 vCPUs (AMD EPYC).", "r²SCAN single point, 2 runs (12 atoms, spin-polarised): 22 s (60 k-points) and 32 s (100 k-points) on 4 vCPUs (AMD EPYC).", "pymatgen, Ewald sums of magnetic dipoles: 1 s on 4 vCPUs (AMD EPYC).", "Together these used 8.7 vCPU-minutes."]}}